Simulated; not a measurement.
{"material": "amorphous SiO₂/largely crystalline HfO₂ with an oxide layer of 75% Eu and 25% U", "family": "dipole layers between amorphous silica and largely crystalline hafnia", "design": {"dopant": "Eu", "codopant": "U", "share": 25}, "added_cations_1e14_per_cm2": {"Eu": 5.44, "U": 1.81}, "method": "Learned potentials made this structure. NEP89 quenched the two films, and PET-MAD relaxed them, and then, with every mass set to 25 u, melted the middle of the stack at 5000 K, held it at 3200 K for 4.5 ps, cooled it to 1400 K in 9 ps and then to 100 K, and relaxed it. r²SCAN in VASP at 420 eV (PAW, Γ point, dipole correction) then relaxed it for up to 12 steps, towards 0.12 eV/Å. Atoms tagged 0 stayed where the potentials put them, and those tagged 2 moved as one body. A threshold shift is the vacuum step of a blank, which is the same stack with a layer of HfO₂, less this stack's. The learned potential is poor for open 4f shells, so it melted Y in place of Eu, and only the DFT relaxation tells the two apart. There Eu is trivalent, with its 4f electrons held in the core, so their levels are left out of the gap. Our DFT code has no PAW file of Eu, Gd or Yb with 4f in the core, so VASP calculated these cells. The undoped ones are our DFT code's.", "check_against_measurements": "This method missed its check: for six elements, differences between mean shifts were 0.32 V off, where 0.25 was allowed and predicting no change gives 0.44. That supports a large change's direction, and not its size. The other quantities are unchecked. No measured shift was compared for Eu. No measured shift was compared for U.", "limits": "There is no silicon channel, gate metal or fixed charge, and the layer was put at the interface by hand. The potentials have no explicit long-range electrostatics. PET-MAD's energies favour large dipoles more than r²SCAN's do, so it probably exaggerates differences between layers. The slab's free faces can set its gap. The melt's height is fixed by an assumed volume for each oxide, which the added thickness mostly repeats.", "note": "This is one small glass. Its step scatters from glass to glass by 0.6 to 1.2 V, depending on the layer, so only the mean of many is a prediction. A state's shares are of its weight inside VASP's PAW spheres, and another division would give other shares.", "zero_of_the_shifts": "The blank only adds HfO₂ to HfO₂, which should shift nothing, yet its vacuum step lies 0.26 ± 0.05 V from that of the stack with no layer, for an unknown cause. So the zero of these shifts is unsure by about that much, and those from the blank were mostly more negative than the measured ones.", "threshold_shift_of_all_cells_V": {"mean": -0.337, "standard_error": 0.071, "cells": 123, "mean_from_the_stack_with_no_layer": -0.099}, "r2SCAN": {"vacuum_step_hafnia_less_silica_eV": -0.745, "slab_gap_eV": 2.277, "highest_filled_state_shares": {"Si": 0.0, "O": 0.87, "Hf": 0.0, "Eu": 0.1, "U": 0.03}, "lowest_empty_state_shares": {"Si": 0.0, "O": 0.01, "Hf": 0.0, "Eu": 0.01, "U": 0.98}, "threshold_shift_V": -1.108, "largest_force_left_eV_per_angstrom": 0.184, "dopants": {"Eu": {"effective_coordination_number": 5.2, "oxygen_bond_angstrom": 2.28, "share_of_its_oxygens_on_Si": 0.38, "share_of_its_oxygens_on_Hf": 0.54}, "U": {"effective_coordination_number": 3.89, "oxygen_bond_angstrom": 1.979, "share_of_its_oxygens_on_Si": 0.2, "share_of_its_oxygens_on_Hf": 0.3}}, "Si_O_Si_bridges": 41, "oxygens_on_one_Si": 13, "O_O_bonds": 0}, "structure_from_the_learned_potentials": {"cell_angstrom": [10.5, 10.5, 30.0], "elements": "Si Si Si O O O O O Si O O O O O O O O O Si O Si O O O Si O O O O O Si O Si O O Si Si O Si Si Si O O O Si O O O Si O O Si O Si Si O O O O O O O O Si O O O Si Si O Si Si Hf O O Hf Hf O Hf O O O O O O Hf O Hf O Hf Hf O O Hf Hf O O O O Hf O O Hf O O O O Hf Hf Hf O Hf O O O O O Hf O O O O O Hf O Hf Hf O Hf O O O Hf O Hf O O O O O Hf O O O O O Eu O O O O Eu U Eu O O Eu O O O O Eu U Eu O O O", "tags": "10100011001001011011010010101011010110001111011001101101000110010101100012212221222112122222121212221112112111221111212111212122111122222121112111111111111111111111111", "positions_angstrom": [[6.428, 7.997, 11.301], [5.356, 6.507, 6.041], [5.391, 1.827, 9.366], [4.18, 5.397, 5.88], [1.628, 4.806, 5.809], [1.114, 8.47, 7.975], [5.121, 0.652, 10.464], [5.229, 4.089, 12.542], [8.049, 5.33, 6.253], [6.78, 2.412, 8.706], [0.908, 10.258, 12.671], [6.089, 2.103, 6.189], [2.906, 4.525, 8.105], [3.526, 1.665, 12.472], [0.042, 10.028, 6.177], [6.616, 4.526, 10.355], [5.372, 7.624, 12.423], [6.75, 5.894, 5.448], [2.991, 5.582, 9.36], [7.321, 9.313, 11.678], [1.043, 8.726, 6.383], [5.659, 8.099, 9.851], [2.514, 9.02, 5.824], [9.442, 9.755, 8.509], [0.907, 1.066, 9.672], [4.476, 9.098, 7.728], [3.179, 9.717, 11.429], [7.927, 3.803, 6.762], [0.368, 2.246, 13.499], [8.487, 1.21, 6.958], [7.904, 5.243, 10.955], [0.831, 9.703, 10.183], [0.017, 8.71, 9.133], [2.802, 5.632, 12.916], [3.513, 2.834, 6.168], [3.626, 0.778, 11.155], [10.434, 1.076, 12.516], [0.571, 7.324, 5.723], [4.574, 1.642, 6.541], [4.758, 7.742, 8.561], [3.753, 0.178, 17.26], [10.473, 1.534, 10.89], [6.436, 0.883, 13.116], [7.552, 9.413, 14.411], [0.358, 5.767, 6.162], [2.456, 1.247, 9.996], [1.472, 7.721, 11.831], [5.62, 6.753, 7.624], [9.351, 6.058, 8.688], [1.7, 5.599, 10.351], [9.031, 4.985, 9.818], [4.083, 9.208, 6.147], [4.208, 5.441, 10.424], [1.61, 6.086, 11.926], [9.804, 0.37, 7.381], [9.772, 7.389, 9.56], [4.896, 7.964, 5.422], [0.142, 5.61, 7.783], [4.504, 1.344, 8.145], [8.953, 0.593, 12.915], [4.605, 3.014, 10.108], [0.369, 1.413, 8.085], [4.37, 0.25, 5.723], [5.157, 4.255, 10.951], [9.456, 5.36, 5.426], [9.174, 3.398, 17.42], [3.315, 7.041, 8.728], [1.664, 9.281, 11.669], [7.529, 10.23, 13.025], [8.207, 6.273, 7.574], [3.06, 4.377, 6.481], [7.349, 2.369, 7.17], [6.373, 7.551, 19.114], [9.814, 5.234, 24.522], [6.318, 8.041, 24.577], [8.144, 10.476, 20.42], [1.068, 9.192, 24.146], [9.816, 10.484, 24.523], [8.065, 3.941, 24.151], [4.748, 0.685, 18.593], [1.066, 7.722, 22.756], [1.064, 5.198, 22.564], [2.815, 5.234, 24.517], [4.194, 3.55, 18.54], [8.367, 4.631, 12.358], [2.816, 1.358, 23.047], [0.917, 1.073, 18.986], [8.068, 9.191, 24.15], [6.313, 2.791, 24.578], [6.315, 1.355, 23.052], [1.066, 3.942, 24.145], [8.064, 2.47, 22.764], [10.234, 4.232, 15.084], [2.817, 6.608, 23.047], [8.061, 5.161, 20.447], [4.574, 10.447, 22.565], [4.787, 8.484, 19.924], [2.817, 8.044, 24.573], [4.571, 5.198, 22.566], [4.566, 3.942, 24.148], [6.098, 4.187, 16.893], [6.376, 7.782, 17.111], [0.844, 10.26, 20.51], [8.067, 7.721, 22.761], [7.712, 3.361, 14.584], [2.911, 1.18, 20.801], [8.065, 5.195, 22.567], [4.537, 4.883, 20.339], [2.961, 7.675, 19.109], [3.964, 4.653, 16.692], [4.569, 7.722, 22.759], [9.814, 1.356, 23.05], [9.756, 9.233, 20.264], [1.1, 3.719, 18.712], [3.169, 9.215, 17.72], [2.842, 6.409, 20.887], [8.065, 10.446, 22.568], [6.911, 5.96, 16.463], [6.315, 5.232, 24.524], [9.817, 1.238, 20.976], [4.475, 6.198, 18.74], [6.381, 3.9, 20.141], [1.064, 10.447, 22.563], [9.872, 2.392, 19.029], [9.819, 8.043, 24.573], [4.486, 10.349, 20.467], [4.57, 9.192, 24.148], [1.064, 2.471, 22.756], [1.065, 5.204, 20.395], [6.235, 0.789, 20.934], [8.121, 1.432, 19.038], [6.354, 6.421, 20.912], [6.317, 6.605, 23.051], [4.567, 2.472, 22.758], [9.815, 6.607, 23.049], [6.316, 10.482, 24.526], [2.817, 10.484, 24.516], [9.815, 6.288, 20.955], [2.814, 2.794, 24.571], [7.7, 6.003, 18.64], [2.595, 2.379, 19.095], [2.472, 9.137, 20.382], [9.816, 2.793, 24.575], [2.774, 3.894, 20.613], [0.397, 5.352, 12.687], [8.914, 6.205, 16.116], [1.704, 3.969, 14.166], [7.266, 9.276, 19.112], [2.042, 5.048, 16.196], [4.711, 0.119, 15.955], [1.302, 6.459, 18.783], [6.707, 9.804, 16.274], [9.05, 5.856, 13.916], [0.1, 5.169, 17.12], [10.099, 1.128, 16.117], [7.263, 1.416, 16.429], [5.081, 2.204, 13.885], [4.796, 6.19, 15.825], [9.654, 3.908, 20.284], [3.831, 3.616, 15.003], [7.589, 6.815, 11.184], [4.862, 6.021, 13.658], [8.949, 2.295, 15.388], [6.321, 2.508, 18.277], [7.009, 6.032, 14.419], [9.754, 7.525, 13.824], [2.807, 1.488, 17.244]]}, "structure_after_r2SCAN": {"cell_angstrom": [10.5, 10.5, 30.0], "elements": "Si Si Si O O O O O Si O O O O O O O O O Si O Si O O O Si O O O O O Si O Si O O Si Si O Si Si Si O O O Si O O O Si O O Si O Si Si O O O O O O O O Si O O O Si Si O Si Si Hf O O Hf Hf O Hf O O O O O O Hf O Hf O Hf Hf O O Hf Hf O O O O Hf O O Hf O O O O Hf Hf Hf O Hf O O O O O Hf O O O O O Hf O Hf Hf O Hf O O O Hf O Hf O O O O O Hf O O O O O Eu O O O O Eu U Eu O O Eu O O O O Eu U Eu O O O", "tags": "10100011001001011011010010101011010110001111011001101101000110010101100012212221222112122222121212221112112111221111212111212122111122222121112111111111111111111111111", "positions_angstrom": [[6.366, 8.036, 11.306], [5.356, 6.507, 6.041], [5.372, 1.838, 9.375], [4.18, 5.397, 5.88], [1.628, 4.806, 5.809], [1.114, 8.47, 7.975], [5.045, 0.71, 10.512], [5.166, 4.124, 12.488], [8.049, 5.33, 6.253], [6.78, 2.412, 8.706], [0.676, 10.276, 12.635], [6.089, 2.103, 6.189], [2.906, 4.525, 8.105], [3.457, 1.801, 12.514], [0.042, 10.028, 6.177], [6.445, 4.722, 10.21], [5.219, 7.751, 12.352], [6.75, 5.894, 5.448], [2.889, 5.605, 9.342], [7.241, 9.352, 11.684], [1.043, 8.726, 6.383], [5.694, 8.09, 9.817], [2.514, 9.02, 5.824], [9.442, 9.755, 8.509], [0.858, 1.092, 9.684], [4.476, 9.098, 7.728], [3.067, 9.825, 11.544], [7.927, 3.803, 6.762], [0.151, 2.265, 13.474], [8.487, 1.21, 6.958], [7.776, 5.25, 10.904], [0.822, 9.758, 10.143], [0.017, 8.71, 9.133], [2.475, 5.598, 12.774], [3.513, 2.834, 6.168], [3.555, 0.876, 11.232], [10.226, 1.111, 12.477], [0.571, 7.324, 5.723], [4.574, 1.642, 6.541], [4.758, 7.742, 8.561], [3.167, 0.476, 17.075], [10.342, 1.543, 10.847], [6.191, 0.765, 13.306], [7.513, 9.398, 14.438], [0.358, 5.767, 6.162], [2.389, 1.33, 10.053], [1.351, 7.788, 11.754], [5.62, 6.753, 7.624], [9.351, 6.058, 8.688], [1.516, 5.685, 10.215], [8.943, 5.009, 9.805], [4.083, 9.208, 6.147], [3.999, 5.435, 10.505], [1.33, 6.147, 11.79], [9.804, 0.37, 7.381], [9.757, 7.396, 9.56], [4.896, 7.964, 5.422], [0.142, 5.61, 7.783], [4.504, 1.344, 8.145], [8.716, 0.703, 12.848], [4.573, 3.058, 10.034], [0.369, 1.413, 8.085], [4.37, 0.25, 5.723], [5.059, 4.296, 10.91], [9.456, 5.36, 5.426], [8.672, 3.649, 17.229], [3.315, 7.041, 8.728], [1.553, 9.354, 11.682], [7.388, 10.23, 13.061], [8.207, 6.273, 7.574], [3.06, 4.377, 6.481], [7.349, 2.369, 7.17], [5.804, 7.822, 18.911], [9.233, 5.526, 24.334], [5.736, 8.333, 24.389], [7.57, 10.751, 20.238], [0.486, 9.484, 23.958], [9.235, 10.776, 24.335], [7.484, 4.233, 23.963], [4.029, 1.009, 18.491], [0.485, 8.014, 22.568], [0.483, 5.49, 22.376], [2.234, 5.526, 24.329], [3.644, 3.85, 18.405], [8.144, 4.532, 12.279], [2.235, 1.65, 22.859], [0.395, 1.358, 18.848], [7.487, 9.483, 23.962], [5.732, 3.083, 24.39], [5.734, 1.647, 22.865], [0.484, 4.234, 23.958], [7.482, 2.762, 22.576], [9.832, 4.375, 14.918], [2.236, 6.9, 22.86], [7.511, 5.473, 20.28], [3.993, 10.739, 22.377], [4.213, 8.782, 19.691], [2.236, 8.336, 24.385], [3.99, 5.49, 22.378], [3.985, 4.234, 23.96], [5.676, 4.478, 16.828], [5.935, 8.004, 16.928], [0.268, 10.545, 20.345], [7.485, 8.013, 22.574], [7.281, 3.555, 14.448], [2.334, 1.46, 20.663], [7.484, 5.487, 22.379], [3.966, 5.189, 20.178], [2.413, 7.978, 18.915], [3.581, 4.977, 16.597], [3.987, 8.014, 22.571], [9.232, 1.648, 22.862], [9.176, 9.534, 20.087], [0.557, 3.973, 18.62], [2.594, 9.488, 17.489], [2.294, 6.698, 20.702], [7.484, 10.738, 22.38], [6.53, 6.2, 16.311], [5.734, 5.524, 24.337], [9.243, 1.525, 20.795], [3.923, 6.488, 18.533], [5.817, 4.238, 19.989], [0.483, 10.739, 22.376], [9.34, 2.65, 18.865], [9.238, 8.336, 24.386], [3.89, 10.616, 20.318], [3.988, 9.484, 23.96], [0.482, 2.763, 22.568], [0.522, 5.482, 20.238], [5.653, 1.092, 20.726], [7.615, 1.653, 18.825], [5.794, 6.749, 20.722], [5.736, 6.898, 22.863], [3.985, 2.764, 22.57], [9.234, 6.899, 22.861], [5.735, 10.774, 24.338], [2.236, 10.776, 24.328], [9.269, 6.563, 20.778], [2.233, 3.086, 24.384], [7.192, 6.305, 18.472], [2.071, 2.632, 18.939], [1.9, 9.434, 20.169], [9.235, 3.086, 24.387], [2.235, 4.175, 20.456], [0.047, 5.485, 12.477], [8.519, 6.437, 15.907], [1.429, 4.016, 14.086], [6.665, 9.568, 18.932], [1.664, 5.251, 16.072], [4.251, 0.452, 15.868], [0.785, 6.735, 18.63], [6.305, 10.028, 16.102], [8.708, 5.969, 13.742], [-0.316, 5.441, 16.984], [9.531, 1.282, 16.204], [6.699, 1.741, 16.186], [4.998, 2.352, 14.086], [4.446, 6.446, 15.658], [9.04, 4.191, 20.07], [3.565, 3.873, 14.945], [7.539, 6.825, 11.318], [4.534, 6.088, 13.495], [8.524, 2.493, 15.306], [5.752, 2.731, 18.191], [6.689, 6.122, 14.271], [9.537, 7.591, 13.621], [2.215, 1.792, 17.028]]}, "run_times": ["melt and quench of 2 cells with the learned potential PET-MAD, 64 runs (167 atoms): 3,577 to 6,317 s each on 4 vCPUs (AMD EPYC, Intel Xeon).", "r²SCAN relaxation in VASP, 128 runs (167 atoms): 1,064 to 16,756 s each on 16 vCPUs (AMD EPYC, Intel Xeon).", "HSE06 single point in VASP, 4 runs (167 atoms): 1,799 to 2,546 s each on 16 vCPUs (AMD EPYC)."]}